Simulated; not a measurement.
{"formula": "CuSiF6·4H2O", "space_group": "P2_1/c", "property": "orbital make-up of the electronic states", "method": {"name": "r²SCAN+U+rVV10 (U = 3 eV on Cu), with Löwdin's projections of the states", "program": "our DFT code", "known_error": "In our tests on eleven compounds of Cr to Ni, VASP's U, which acts on other orbitals than our DFT code's, gave the d states 1 to 9 points more of the valence edge, in one made the lowest empty state another band's, and moved the d states' centre up by up to 0.4 eV and the anion's p down by up to 0.6 in the five where those were compared, while another choice of orbitals often changes a share by 10 to 60% of itself."}, "notes": ["Our DFT code projects the states on free atoms' orbitals, made orthogonal by Löwdin's method, and our own script averages over energy, so counts and shares are approximate.", "A shell's centre is the mean energy of the middle 80% of its filled states, over all its element's atoms, and its marks are the means around their 10% and 90% points. Its count includes its share of the bonds, so a formally empty shell has one too.", "What a shell has below the lowest energy that is counted, as in the 2s bands of N, O and F, is left out, so its count can be short.", "Energies are from the valence-band top, and states are counted down to −12 eV. A shell may have gaps between its marks, so its centre is a mean and needn't be a level. Weight in a distant band can pull a mark far out, and the centre too.", "The U lowers the filled states of the shell that it acts on and raises the empty ones, so these figures depend on its size.", "The shares of the highest filled and the lowest empty state are means over any states that are degenerate with them. Those within 0.3 eV can differ, since a flatter band nearby can outweigh that state.", "The rest of the states lies in shells that aren't named, such as most elements' outer s, or in no orbital, as between the atoms. Most metals' empty p shells aren't projected on, so their neighbours' counts and shares take in part of that weight.", "The remaining notes are on the crystal's structure and ground state.", "In our tests on five chlorides and bromides, the gap in r²SCAN with a U was up to 1.5 eV too narrow. We have tested no fluoride, whose gap may be several eV too narrow.", "r²SCAN+U+rVV10 can choose the wrong magnetic order, or give one to a crystal that really has none."], "caution": "The crystal's structure or ground state is in some doubt; see the notes after the results.", "structure": {"cell": {"a": 6.194, "b": 9.251, "c": 6.424, "beta": 111.23}, "sites": [["Cu", "2a", 0, 0, 0], ["H", "4e", 0.0234, 0.2167, 0.2658], ["H", "4e", 0.2073, 0.7247, 0.4438], ["H", "4e", 0.2559, 0.0973, 0.7973], ["H", "4e", 0.3357, 0.1599, 0.0475], ["Si", "2d", 0.5, 0, 0.5], ["O", "4e", 0.0948, 0.6582, 0.3454], ["O", "4e", 0.2022, 0.1333, 0.9153], ["F", "4e", 0.2748, 0.0698, 0.5568], ["F", "4e", 0.3124, 0.5837, 0.773], ["F", "4e", 0.5017, 0.1486, 0.3446]], "relaxed_in": "r²SCAN+U+rVV10 (U = 3 eV on Cu)", "starting_structure": "a calculated one from the Materials Project"}, "values": {"filled_shells": {"Cu 3d": {"electrons_per_atom": 9.2, "centre_eV": -2.54, "lower_mark_eV": -5.2, "upper_mark_eV": -0.6}, "H 1s": {"electrons_per_atom": 0.3, "centre_eV": -6.85, "lower_mark_eV": -7.8, "upper_mark_eV": -3.9}, "Si 3p": {"electrons_per_atom": 0.6, "centre_eV": -5.0, "lower_mark_eV": -5.6, "upper_mark_eV": -3.7}, "O 2p": {"electrons_per_atom": 5.0, "centre_eV": -3.97, "lower_mark_eV": -7.4, "upper_mark_eV": -1.0}, "F 2p": {"electrons_per_atom": 5.7, "centre_eV": -2.91, "lower_mark_eV": -5.5, "upper_mark_eV": -1.3}}, "shares_within_0.3_eV_of_the_valence_band_top_percent": {"O 2p": 41, "Cu 3d": 40, "F 2p": 15, "the rest": 3}, "shares_within_0.3_eV_of_the_conduction_band_bottom_percent": {"Cu 3d": 74, "O 2p": 20, "H 1s": 1, "the rest": 5}, "shares_of_the_highest_filled_state_percent": {"Cu 3d": 54, "F 2p": 26, "O 2p": 17, "the rest": 3}, "shares_of_the_lowest_empty_state_percent": {"Cu 3d": 74, "O 2p": 19, "H 1s": 1, "the rest": 5}, "other_spins_edge_below_the_valence_band_top_eV": 0.17, "other_spins_edge_above_the_conduction_band_bottom_eV": 2.87, "top_and_bottom_have_opposite_spins": false}, "ground_state": {"method": "r²SCAN+U+rVV10", "program": "our DFT code", "energy_above_hull_meV_per_atom": 0, "magnetic_order": "ferromagnetic", "kind_of_order_is_decided_in_this_method": false}, "notes_on_the_results": {"notes": ["The remaining notes are on the crystal's structure and ground state.", "The magnetic order is undecided, since the lowest states are too close to rank with confidence.", "The electrons with a U may settle in several states, and this is the lowest that a search found in this cell."]}, "run_times": {"this_property": ["Our DFT code, r²SCAN+U+rVV10 single point with density of states (40 atoms, 75 k-points, 600-point k-mesh for the density of states, spin-polarised): 2.0 min on 16 vCPUs (AMD EPYC)."]}}